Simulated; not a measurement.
{"fragment": "Rh(CH2CHCH2)3", "formula": "RhC9H15", "face": "RhAl(110)", "about": "Part of a network of reactions for the thermal atomic layer deposition of RhAl on itself. The slab was cut from the crystal at rev-vdW-DF2's lattice (a = 2.990 Å), and is 6.4 Å thick, with its lowest 50% of atoms held and Al and Rh outermost. In rev-vdW-DF2 it had the lowest surface energy of 8 endings of 5 low-index faces that aren't polar, each in its smallest cell, at chemical potentials midway between those of the film's equilibria with its two neighbouring solids. In rev-vdW-DF2's tests of this slab with Cl, CO and an adatom, a finer k-mesh than the energies' moved an energy of adsorption by up to 0.04 eV (2.3%), a wider cell (where the site was the same) by 0.009 eV (0.5%), and more held layers by 0.06 eV (3.7%), where the percentages are of those energies' mean size.", "method": "Plane-wave PAW DFT. rev-vdW-DF2 made the structures and vibrations, from starts that learned potentials proposed, and r²SCAN+rVV10, optB88-vdW and RPBE are single points on those structures. optB88-vdW is close kin to rev-vdW-DF2, so their agreement shows little, and RPBE has no dispersion, so it binds large fragments too weakly. A star marks what is adsorbed. Each fragment is alone in its cell on a clean face, where a film that grows is crowded and rough. Energies are electronic, with no zero-point energy unless they say so. The slab is Al56Rh56, with its lowest 56 atoms held, in a cell of 1.77 nm² by 27.5 Å, with a dipole correction. Its k-mesh is 2×2 shifted for structures and 2×2 shifted for energies, which are extrapolated from a Gaussian smearing of 0.2 eV. Each energy had a search for lower electronic states. rev-vdW-DF2's also tested for a magnet, and the other methods have spin only where it found one. Free molecules and solids were relaxed in rev-vdW-DF2 too, in cells and meshes of their own, and each method has one cutoff for them and the slab. Atoms count as bonded within 1.22 times the sum of their covalent radii plus 0.1 Å, and hollows of different stacking aren't told apart. Wavenumbers are with the slab held still, so by the reduced mass the stretch of a bond to one of its atoms is too low, by up to about half where that atom is much the lighter.", "search": "The learned potential PET-MAD relaxed 112 starts, which were made by bringing the free molecule down onto the face, so a form that lies behind a barrier isn't among them. It then tried 96 changes to the lowest. Another learned potential relaxed 144 more starts. DFT relaxed 4 of the proposed structures. Its metal stayed off the slab. ", "known_errors": ["Against 9 binding energies of H, O and small molecules on Ru, Rh and Ir, derived from measurements, the mean absolute error was 0.33 eV (29% of the mean size) in rev-vdW-DF2, 0.49 (43%) in r²SCAN+rVV10, 0.33 (29%) in optB88-vdW and 0.29 (25%) in RPBE. In rev-vdW-DF2, all of them were too strong. RPBE's error is mostly that of NH₃ and two alkanes, which it binds too weakly or not at all. In rev-vdW-DF2, 7 differences between them of over 0.2 eV (0.61 on average) were 25% off, and 100% had the right sign. So rev-vdW-DF2 missed our pass mark (0.2 eV and 25%, with differences under 50% off and 85% right in sign). Trends between faces are barely tested. No measured case had a halogen, a precursor or a large ligand, or was on Mo or a compound.", "In all 26 whole reactions that were checked against tabulated enthalpies (of metal halides, carbonyls and RuO₄), all four methods put the way from the gaseous precursor to the film too far uphill, by a mean 1.6 to 1.9 eV a molecule (47% to 57% of the mean size). Their spread doesn't show this error, and how it's shared among the steps is unknown.", "A random 75 early fragments were searched again, about three times as hard and from another seed. In rev-vdW-DF2 that found a state over 0.1 eV lower (3% of a mean formation energy) in 6 of them, by at most 0.8 eV. The larger ones among them had had about 50 to 65 starts on PET-MAD, where later ones have 112."], "adsorption_energy_eV": {"reaction": "Rh(CH2CHCH2)3(g) → Rh(CH2CHCH2)3*", "rev-vdW-DF2": -0.8, "r²SCAN+rVV10": -1.04, "optB88-vdW": -0.82, "RPBE": 0.41, "range": "1.45 eV, 189% of their mean size (0.24 eV without RPBE)", "signs": "differ, but only by RPBE's"}, "formation_energy_eV": {"reaction": "Rh(solid) + 9 CH4(g) → Rh(CH2CHCH2)3* + 10.5 H2(g)", "rev-vdW-DF2": 9.64, "r²SCAN+rVV10": 10.45, "optB88-vdW": 9.55, "RPBE": 11.9, "range": "2.35 eV, 23% of their mean size (0.90 eV without RPBE)", "signs": "agree"}, "desorption": {"about": "Whole, by detailed balance with an ideal gas, assuming that every collision sticks with no barrier, on 15 sites a nm². It may react sooner. The adsorbate's atoms vibrate harmonically on a rigid slab, with imaginary modes and those under 50 cm⁻¹ raised to that, which understates the entropy of what is loosely bound.", "°C": [200, 300, 400], "rev-vdW-DF2_zero_point_change_on_adsorbing_eV": -0.02, "free_energy_of_adsorption_at_10_Pa_eV": {"rev-vdW-DF2": [0.52, 0.79, 1.06], "r²SCAN+rVV10": [0.28, 0.55, 0.82], "optB88-vdW": [0.51, 0.78, 1.05]}, "log10_rate_constant_per_s": {"rev-vdW-DF2": [9.3, 10.7, 11.6], "r²SCAN+rVV10": [6.7, 8.5, 9.8], "optB88-vdW": [9.2, 10.5, 11.5], "range": [2.6, 2.2, 1.8]}, "unbound_at_this_structure_or_too_weakly_bound_for_a_rate_in": ["RPBE"]}, "in_rev-vdW-DF2": {"bonded": "C to 1 Rh (×2)", "bonds_to_the_slab_Å": {"C21–Rh(s)": [2.4], "C23–Rh(s)": [2.31]}, "own_bonds_Å": {"Rh1–C2": 2.13, "Rh1–C5": 2.12, "C2–C5": 1.43, "Rh1–C7": 2.27, "C5–C7": 1.41, "Rh1–C10": 2.2, "Rh1–C13": 2.14, "C10–C13": 1.42, "Rh1–C15": 2.23, "C13–C15": 1.41, "Rh1–C18": 2.15, "Rh1–C21": 2.34, "C18–C21": 1.46, "Rh1–C23": 2.52, "C21–C23": 1.43}, "bader_charge_e": -0.02, "bader_charges_e": {"Rh1": 0.54, "C2": -0.08, "C5": -0.05, "C7": -0.12, "C10": -0.12, "C13": -0.05, "C15": -0.12, "C18": -0.17, "C21": -0.13, "C23": -0.19}, "work_function_eV": {"clean": 5.02, "with_it": 4.21}, "d_band_centre_of_the_bonded_atoms_when_clean_eV": -1.62, "largest_move_of_a_slab_atom_Å": 0.17, "wavenumbers_cm-1": "28 35 46 63 76 94 121 126 157 184 198 216 243 282 327 334 371 380 388 393 420 466 534 556 726 739 754 768 783 826 834 861 879 883 898 905 905 913 934 945 960 966 985 995 1001 1127 1177 1181 1190 1212 1213 1351 1377 1380 1383 1440 1455 1456 1481 1484 2706 3015 3018 3021 3022 3030 3043 3047 3050 3069 3102 3108 3110 3111 3117", "poses_and_their_eV_above_it_on_the_structures_mesh": [["C to 1 Rh (×2)", 0.0], ["C to 1 Rh", 0.01]], "structure_Å": "Rh1 0.00 0.00 4.23; C2 1.54 1.23 5.04; H3 2.28 1.42 4.25; H4 1.97 0.92 6.00; C5 0.30 1.94 5.03; H6 -0.24 2.10 5.97; C7 -0.32 2.21 3.80; H8 0.27 2.41 2.91; H9 -1.34 2.62 3.79; C10 0.32 -1.96 5.17; H11 1.33 -2.30 5.39; H12 -0.29 -2.68 4.61; C13 -0.32 -1.06 6.06; H14 0.23 -0.64 6.90; C15 -1.58 -0.52 5.70; H16 -2.28 -1.11 5.11; H17 -2.03 0.26 6.32; C18 1.16 -0.27 2.44; H19 2.13 -0.75 2.58; H20 1.19 0.75 1.98; C21 0.03 -1.16 2.20; H22 0.21 -2.22 2.41; C23 -1.34 -0.74 2.23; H24 -1.63 0.31 2.32; H25 -2.10 -1.47 2.51; Rh(s) -0.88 -1.07 -0.01"}, "run_times": ["a search for a fragment's poses with the learned potential PET-MAD (137 atoms): 1,357 s on 16 vCPUs (Intel Xeon).", "relaxations with a learned potential, and not DFT (137 atoms): 27 s on one shared H100.", "rev-vdW-DF2 relaxation of a slab, 5 runs (112 to 137 atoms): 67 to 1,623 s each on 16 vCPUs (AMD EPYC, Intel Xeon).", "rev-vdW-DF2 single point on a slab, with a search for lower electronic states, 3 runs (112 to 137 atoms): 45 to 595 s each on 16 vCPUs (AMD EPYC, Intel Xeon).", "r²SCAN+rVV10 single point on a slab, with a search for lower electronic states, 2 runs (112 to 137 atoms): 139 to 221 s each on 16 vCPUs (AMD EPYC).", "optB88-vdW single point on a slab, with a search for lower electronic states, 2 runs (112 to 137 atoms): 38 to 71 s each on 16 vCPUs (AMD EPYC).", "RPBE single point on a slab, with a search for lower electronic states, 2 runs (112 to 137 atoms): 48 to 111 s each on 16 vCPUs (AMD EPYC, Intel Xeon).", "rev-vdW-DF2 force constants of an adsorbate by finite differences in the DFT code, 5 runs (137 atoms): 783 to 1,753 s each on 16 vCPUs (AMD EPYC, Intel Xeon)."]}